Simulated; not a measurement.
{"formula": "Rb4PbP2S8", "space_group": "Ibam", "property": "relaxed structure and formation energy", "method": {"name": "r²SCAN+rVV10", "program": "our DFT code"}, "notes": ["A learned potential took the relaxation's first steps, and DFT finished it. No distortion of lower symmetry was looked for, except any that an order of spins or orbitals brings, so the crystal may be unstable against one.", "The values with spin–orbit coupling rest on a further run, with no atom moved. All the others leave it out. In our tests on six compounds, our DFT code and VASP differed by 0.01 eV per atom on average in the coupling's effect on the formation energy.", "The hull is built from a list of measured and predicted phases of these elements, in the same method. Most of those were relaxed by a learned potential and then loosely by DFT, which in a few left the potential's cell as it was.", "Without spin–orbit coupling, which lowers free atoms of Tl, Pb, Bi and Po, the cohesive energy is too high.", "A label such as Rb1 counts that element's sites, in the structure's order.", "The formation energy is relative to bcc Rb, fcc Pb, black P (measured enthalpies usually start from red P or else from white P, which lies higher) and orthorhombic S₈.", "Our list of phases has no other structure of this formula, so none was compared.", "The gap in r²SCAN+rVV10 is typically 20 to 30% too narrow, by our tests.", "With spin–orbit coupling a gap in r²SCAN+rVV10 is usually too narrow, so it needn't be nearer the real one than the gap without."], "structure": {"cell": {"a": 8.996, "b": 18.175, "c": 9.949}, "sites": [["Rb", "8g", 0, 0.2412, 0.25], ["Rb", "8j", 0.1242, 0.4155, 0], ["Pb", "4a", 0, 0, 0.25], ["P", "8j", 0.2036, 0.1275, 0], ["S", "8j", 0.0213, 0.8943, 0], ["S", "8j", 0.2488, 0.237, 0], ["S", "16k", 0.2083, 0.4204, 0.3319]], "relaxed_in": "r²SCAN+rVV10", "before_relaxation": {"source": "a guess, made by putting other elements into another crystal's structure, and relaxing or resizing it with learned potentials", "space_group": "Ibam", "cell": {"a": 9.109, "b": 18.542, "c": 10.036}, "sites": [["Rb", "8g", 0, 0.2372, 0.25], ["Rb", "8j", 0.123, 0.414, 0], ["Pb", "4a", 0, 0, 0.25], ["P", "8j", 0.2029, 0.1259, 0], ["S", "8j", 0.0201, 0.895, 0], ["S", "8j", 0.2488, 0.2334, 0], ["S", "16k", 0.2114, 0.4212, 0.333]]}}, "values": {"formation_energy_eV_per_atom": -1.043, "energy_above_hull_meV_per_atom": 0, "cohesive_energy_eV_per_atom": 3.58, "band_gap_eV": 2.71, "gap_is_direct": false, "least_direct_gap_eV": 2.8, "density_g_per_cm3": 3.54, "volume_Å3_per_atom": 27.11, "magnetic_order": "none", "formation_energy_with_spin_orbit_eV_per_atom": -1.024, "band_gap_with_spin_orbit_eV": 2.28, "least_direct_gap_with_spin_orbit_eV": 2.35, "dimensions_of_bonding": 3, "is_polar": false, "nearest_neighbours_Å": {"P–S": 2.03, "Pb–S": 3.11, "Rb–S": 3.21}, "neighbours": {"Rb1": "10 S at 3.35 to 4.02 Å", "Rb2": "8 S at 3.21 to 3.50 Å", "Pb": "8 S (4 at 3.11 and 4 at 3.15 Å)", "P": "4 S (1 at 2.03, 2 at 2.04 and 1 at 2.06 Å)", "S1": "1 P at 2.06 Å, 2 Pb at 3.15 Å and 3 Rb (1 at 3.21 and 2 at 3.51 Å)", "S2": "1 P at 2.03 Å and 5 Rb (2 at 3.35, 2 at 3.38 and 1 at 3.43 Å)", "S3": "1 P at 2.04 Å, 1 Pb at 3.11 Å and 5 Rb at 3.39 to 4.02 Å"}, "shortest_distances_of_other_pairs_Å": {"Rb–P": 3.72, "Rb–Rb": 3.8}, "lowest_mixture_of_other_formulas": [{"formula": "Rb3PS4", "space_group": "Pnma", "share_of_atoms": 0.533, "formation_energy_eV_per_atom": -1.205, "structure_is_from": "the Materials Project"}, {"formula": "RbPbPS4", "space_group": "P2_12_12_1", "share_of_atoms": 0.467, "formation_energy_eV_per_atom": -0.836, "structure_is_from": "the Materials Project"}], "energy_above_that_mixture_meV_per_atom": -10}, "notes_on_the_results": {"notes": ["Through its 8 S, Pb shares edges with 2 Pb and 4 P. Through its 4 S, P shares edges with 2 Pb. That count leaves out Rb.", "The relaxed crystal is itself among the listed phases, one built by analogy with a form of Rb₄PbP₂Se₈.", "No moments survive from a start with parallel spins.", "The band gap is indirect, from a point near k = (0, 0.5, 0) to the zone-boundary point k = (0.5, 0.5, 0). The least direct gap lies at a point near k = (0.41, 0.84, 0). Here k is in the reciprocal axes of the conventional cell."], "on_the_method": {"known_error": "On compounds with a large volume per atom in our tests, it missed measured formation enthalpies by 0.06 eV per atom and volumes by 1.7% on average. Its competing phases and elements may have used any of our builds. Put on one zero, their energies agreed within 0.13 meV per atom in nine of ten, but about one magnetic run in fifty ended in another state."}}, "run_times": {"relaxation_and_ground_state": ["The learned potential PET-MAD, first guess at the structure, which DFT may not use (30 atoms): 18 s on 4 vCPUs (Intel Xeon).", "Our DFT code, r²SCAN+rVV10 single point (30 atoms, 16 k-points, spin-polarised): 20 s on 16 vCPUs (Intel Xeon).", "Our DFT code, r²SCAN+rVV10 single point (30 atoms, 12 k-points): 36 s on 4 vCPUs (Intel Xeon).", "Our DFT code, r²SCAN+rVV10 relaxation, 2 runs (30 atoms): 19 s (48 k-points, 2 steps) and 26 s (16 k-points, 8 steps) on 16 vCPUs (Intel Xeon).", "Our DFT code, r²SCAN+rVV10 single point with band energies, 3 runs (30 atoms, 16 k-points): from 18 s (bands at 20 k-points) to 36 s (bands at 37 k-points) on 16 vCPUs (Intel Xeon), summing to 73 s.", "Our DFT code, r²SCAN+rVV10+SOC single point with band energies, 2 runs (30 atoms, 12 k-points): 43 s (with a search for the band edges over many further k-points) and 44 s (bands at 13 k-points) on 16 vCPUs (Intel Xeon).", "Together these used 64 vCPU-minutes."]}}